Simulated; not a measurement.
{"formula": "AuSn4", "space_group": "Ccce", "property": "relaxed structure and ground state", "method": {"name": "AM05", "program": "VASP 6.6.1", "in_general": "The crystal is relaxed with density functional theory in VASP, a plane-wave PAW code, using AM05, a GGA functional, with spin. DFT starts from a learned potential's guess (PET-MAD or PET-OMat) where that lies near the starting structure, and from the starting structure too where the guess goes far. A few collinear magnetic orders are tried wherever a moment survives, and the relaxation keeps the starting symmetry unless such an order lowers it. All this is at 0 K, for perfectly ordered crystals, without zero-point energy, spin–orbit coupling, a Hubbard U or long-range dispersion forces. VASP gives the energies, forces and stresses, and our own optimiser moves the atoms and the cell, with the stress corrected for the finite cutoff."}, "values": {"volume_Å3_per_atom": 24.86, "density_g_per_cm3": 8.97, "formation_energy_eV_per_atom": -0.109, "band_gap_eV": 0.0, "magnetic_order": "none"}, "structure": {"origin_choice": 2, "cell": {"a": 6.535, "b": 11.674, "c": 6.517}, "sites": [["Au", "4a", 0, 0.25, 0.25], ["Sn", "16i", 0.1624, 0.1202, 0.5836]], "relaxed_in": "AM05", "starting_structure": "a calculated one from the Materials Project", "before_relaxation": {"space_group": "Ccce", "origin_choice": 2, "cell": {"a": 6.494, "b": 11.966, "c": 6.567}, "sites": [["Au", "4a", 0, 0.25, 0.25], ["Sn", "16i", 0.1645, 0.119, 0.5827]]}}, "measured": ["Measured at an unlisted temperature, in space group Aea2: a = 6.512 Å, b = 6.516 Å and c = 11.707 Å (Journal of the Less Common Metals, 1984; COD 1510307). The relaxed volume is 0.1% larger. The relaxed crystal is more symmetric than the measured one: its cell's shape differs by strains of up to 0.3%, and its atoms are displaced by up to 0.09 Å."], "notes_on_the_results": {"notes": ["Relaxed AuSn₄: space group Ccce, 10 atoms in the primitive cell, 24.86 Å³ per atom, 8.97 g/cm³", "Neighbours: Au has 8 Sn (4 at 2.85 and 4 at 2.89 Å) [square antiprism]. Sn has 2 Au at 2.85 and 2.89 Å and 7 Sn (2 at 3.03 and 5 at 3.42 to 3.45 Å).", "Formation energy: −0.109 eV per atom, from fcc Au (space group Fm-3m) and grey Sn (space group Fd-3m).", "Magnetism: no moments survive from a start with parallel spins.", "Band gap (AM05): none, so it is a metal. The density of states at the Fermi level, averaged over about 0.1 eV, is 0.43 per eV per atom."]}, "run_times": {"this_calculation": ["The learned potential PET-MAD, first guess at the structure, which DFT may not use (10 atoms): 12 s on 4 vCPUs (AMD EPYC).", "VASP, AM05 single point, 2 runs (10 atoms): 44 s (3×3×3 k-mesh, spin-polarised, light settings) and 2.7 min (200 k-points) on 16 vCPUs.", "The learned potential PET-OMat, finite-difference Hessian to precondition DFT's relaxation, 2 runs (10 atoms): 12 to 13 s each on 4 vCPUs (AMD EPYC).", "VASP, AM05 relaxation, 2 runs (10 atoms): 6.1 min (96 k-points, 5 steps) and 7.1 min (200 k-points, 4 steps) on 16 vCPUs (AMD EPYC).", "VASP, AM05 single point with band energies (10 atoms, 180 k-points, bands at 100 k-points): 5.6 min on 16 vCPUs (Intel Xeon).", "Together these used 6.0 vCPU-hours."]}}